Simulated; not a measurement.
{"material": "amorphous SiO₂/largely crystalline HfO₂ with an oxide layer of 50% Ge and 50% Sr", "family": "dipole layers between amorphous silica and largely crystalline hafnia", "design": {"dopant": "Ge", "codopant": "Sr", "share": 50}, "added_cations_1e14_per_cm2": {"Ge": 3.63, "Sr": 3.63}, "method": "Learned potentials made this structure. NEP89 quenched the two films, and PET-MAD relaxed them, and then, with every mass set to 25 u, melted the middle of the stack at 5000 K, held it at 3200 K for 4.5 ps, cooled it to 1400 K in 9 ps and then to 100 K, and relaxed it. r²SCAN at 500 eV (PAW, Γ point, dipole correction) then relaxed it for up to 12 steps, towards 0.12 eV/Å. Atoms tagged 0 stayed where the potentials put them, and those tagged 2 moved as one body. The undoped stacks' and crystalline oxides' values were calculated beforehand in the DFT code, with the same PAW files. A threshold shift is the vacuum step of a blank, which is the same stack with a layer of HfO₂, less this stack's.", "check_against_measurements": "This method missed its check: for six elements, differences between mean shifts were 0.32 V off, where 0.25 was allowed and predicting no change gives 0.44. That supports a large change's direction, and not its size. The other quantities are unchecked. No measured shift was compared for Ge. Measured with Sr alone, in other stacks: the most negative of five caps of unknown dose (Kirsch et al., Applied Physics Letters, 2008), whose shifts were 0.25 to 0.6 V in size (Sivasubramani et al., VLSI Symposium 2007).", "limits": "There is no silicon channel, gate metal or fixed charge, and the layer was put at the interface by hand. The potentials have no explicit long-range electrostatics. PET-MAD's energies favour large dipoles more than r²SCAN's do, so it probably exaggerates differences between layers. The slab's free faces can set its gap. The melt's height is fixed by an assumed volume for each oxide, which the added thickness mostly repeats.", "note": "This is one small glass. Its step scatters from glass to glass by 0.6 to 1.2 V, depending on the layer, so only the mean of many is a prediction. A state's shares are as the DFT code divides it among the atoms, and another division would give other shares.", "zero_of_the_shifts": "The blank only adds HfO₂ to HfO₂, which should shift nothing, yet its vacuum step lies 0.26 ± 0.05 V from that of the stack with no layer, for an unknown cause. So the zero of these shifts is unsure by about that much, and those from the blank were mostly more negative than the measured ones.", "threshold_shift_of_all_cells_V": {"mean": -0.64, "standard_error": 0.074, "cells": 128, "mean_from_the_stack_with_no_layer": -0.375}, "r2SCAN": {"vacuum_step_hafnia_less_silica_eV": -0.581, "slab_gap_eV": 3.852, "highest_filled_state_shares": {"O": 0.93, "Si": 0.01, "Hf": 0.05, "Ge": 0.0, "Sr": 0.01}, "lowest_empty_state_shares": {"O": 0.39, "Si": 0.0, "Hf": 0.6, "Ge": 0.0, "Sr": 0.0}, "threshold_shift_V": -1.004, "largest_force_left_eV_per_angstrom": 0.111, "dopants": {"Ge": {"effective_coordination_number": 3.92, "oxygen_bond_angstrom": 1.764, "share_of_its_oxygens_on_Si": 0.44, "share_of_its_oxygens_on_Hf": 0.5}, "Sr": {"effective_coordination_number": 5.93, "oxygen_bond_angstrom": 2.578, "share_of_its_oxygens_on_Si": 0.48, "share_of_its_oxygens_on_Hf": 0.64}}, "Si_O_Si_bridges": 41, "oxygens_on_one_Si": 14, "O_O_bonds": 0}, "structure_from_the_learned_potentials": {"cell_angstrom": [10.5, 10.5, 29.0], "elements": "O O Si O O O O Si O O O Si O O O Si O Si Si O O O O O O O Si O Si Si O O O Si O O Si O Si O Si O O O O Si O O Si O Si O O O O Si O O Si O O Si Si O O Si Si O Si Si O O O Hf O Hf O Hf Hf Hf Hf Hf O O O O O Hf O O O O O O O Hf O Hf O Hf O Hf O O Hf O Hf O Hf O O O Hf O O O O Hf O O O O O Hf O Hf Hf O O O Hf O Hf O O O O Hf O Hf O O O O Ge O O Ge O O O Ge Sr O O Sr Ge Sr O O O Sr O O", "tags": "01110110011110011111010011011001010100000110011000001100011110110000110111122212122222121112121122212221112212111122212212121121121111112222212111111111111111111111", "positions_angstrom": [[8.967, 6.445, 8.229], [1.68, 7.08, 14.382], [3.877, 2.607, 12.982], [5.232, 6.465, 9.913], [9.405, 0.626, 8.115], [7.604, 0.652, 15.537], [0.075, 3.613, 12.346], [9.169, 3.607, 6.36], [5.308, 5.463, 5.401], [4.764, 0.835, 15.76], [8.276, 10.345, 10.253], [8.818, 5.05, 16.05], [6.461, 6.561, 12.407], [7.286, 8.563, 7.993], [1.901, 3.538, 7.642], [4.304, 0.064, 14.428], [6.351, 1.319, 10.981], [2.053, 4.333, 9.031], [9.727, 10.31, 9.504], [3.028, 9.214, 9.703], [4.008, 9.13, 7.482], [3.617, 4.724, 9.157], [6.119, 5.39, 7.834], [0.86, 5.498, 8.902], [5.687, 10.019, 13.728], [3.291, 9.297, 14.609], [3.455, 10.267, 8.477], [8.772, 2.286, 11.09], [3.858, 9.09, 11.116], [6.698, 5.622, 6.282], [3.082, 10.198, 5.32], [0.399, 0.063, 10.518], [2.336, 0.606, 7.653], [2.268, 8.408, 13.71], [7.866, 4.524, 5.935], [3.364, 1.158, 13.587], [9.377, 0.523, 6.488], [7.292, 7.122, 5.926], [1.704, 3.716, 6.039], [3.676, 7.601, 5.186], [1.979, 0.696, 6.058], [2.955, 8.282, 12.19], [5.363, 2.146, 18.222], [3.804, 6.419, 7.366], [4.608, 0.813, 9.0], [1.537, 4.193, 11.807], [4.011, 0.142, 11.46], [8.884, 2.026, 6.036], [8.414, 7.812, 8.903], [9.402, 3.874, 7.945], [4.685, 5.792, 8.557], [0.396, 0.261, 5.911], [1.712, 3.443, 10.345], [2.496, 3.511, 12.996], [2.661, 4.949, 5.476], [9.754, 5.168, 8.85], [0.123, 4.007, 5.678], [9.288, 4.839, 10.362], [7.86, 0.961, 11.318], [7.986, 4.28, 12.586], [7.706, 7.458, 10.312], [7.172, 8.71, 6.359], [9.129, 3.779, 11.591], [4.242, 2.586, 11.377], [8.358, 9.813, 5.99], [4.127, 9.036, 5.865], [3.829, 6.07, 5.783], [2.122, 2.226, 5.482], [6.223, 7.223, 10.95], [4.808, 1.255, 10.614], [5.762, 9.239, 5.693], [9.772, 8.673, 9.108], [0.119, 1.164, 15.214], [7.073, 3.31, 18.38], [2.751, 5.18, 17.83], [3.736, 9.632, 22.279], [0.235, 5.751, 23.759], [1.984, 1.795, 23.382], [3.644, 8.654, 18.593], [7.232, 4.388, 22.289], [5.495, 6.075, 19.72], [1.985, 7.048, 23.387], [8.975, 5.798, 21.808], [7.237, 8.196, 23.814], [8.972, 0.547, 21.796], [0.234, 8.194, 23.81], [3.683, 9.849, 20.222], [0.234, 4.385, 22.284], [7.297, 9.934, 20.078], [0.198, 8.814, 16.216], [7.121, 1.935, 19.942], [5.487, 8.518, 21.998], [8.319, 5.107, 17.654], [1.983, 5.797, 21.804], [0.224, 5.134, 20.008], [0.296, 9.025, 18.105], [7.232, 2.943, 23.812], [7.234, 9.634, 22.279], [8.981, 3.272, 21.996], [8.842, 5.978, 19.54], [8.984, 8.518, 21.995], [0.233, 9.633, 22.281], [7.229, 0.501, 23.754], [8.892, 2.353, 18.262], [10.14, 7.79, 14.67], [10.046, 6.104, 15.819], [8.98, 1.797, 23.382], [5.483, 3.271, 21.998], [2.078, 0.792, 19.705], [5.486, 5.8, 21.806], [3.792, 1.829, 20.064], [5.264, 9.795, 18.217], [9.169, 1.642, 16.278], [3.764, 3.285, 16.439], [3.736, 0.498, 23.752], [1.986, 3.268, 21.993], [0.235, 2.941, 23.805], [8.773, 0.751, 19.654], [5.482, 0.548, 21.794], [3.735, 8.192, 23.81], [7.194, 4.608, 20.077], [1.985, 8.518, 21.995], [7.102, 7.126, 19.582], [5.486, 7.047, 23.392], [0.803, 9.087, 13.337], [3.598, 3.217, 18.528], [5.482, 1.794, 23.382], [9.428, 3.602, 15.721], [3.673, 4.573, 20.157], [0.226, 0.5, 23.752], [5.483, 0.675, 19.667], [9.155, 10.356, 17.866], [2.082, 5.933, 19.659], [0.21, 10.276, 20.043], [2.17, 10.055, 18.114], [1.774, 2.41, 18.64], [7.231, 5.751, 23.77], [8.983, 7.048, 23.391], [3.731, 2.94, 23.812], [3.734, 4.384, 22.286], [1.981, 0.545, 21.799], [4.892, 7.197, 17.7], [3.734, 5.75, 23.761], [1.752, 7.597, 18.616], [7.852, 5.896, 13.282], [9.52, 7.615, 18.735], [6.764, 3.082, 16.313], [7.402, 10.111, 14.186], [3.811, 7.171, 20.037], [7.632, 5.617, 15.018], [5.394, 8.604, 11.092], [4.312, 5.695, 16.92], [7.294, 8.636, 17.638], [4.026, 5.775, 15.288], [9.345, 6.752, 12.969], [0.622, 1.001, 12.924], [5.205, 2.565, 15.733], [1.771, 4.784, 15.308], [8.204, 0.422, 12.811], [1.66, 5.733, 11.693], [5.074, 3.033, 13.969], [0.546, 7.699, 11.156], [8.198, 8.633, 14.628], [5.38, 4.758, 18.095]]}, "structure_after_r2SCAN": {"cell_angstrom": [10.5, 10.5, 29.0], "elements": "O O Si O O O O Si O O O Si O O O Si O Si Si O O O O O O O Si O Si Si O O O Si O O Si O Si O Si O O O O Si O O Si O Si O O O O Si O O Si O O Si Si O O Si Si O Si Si O O O Hf O Hf O Hf Hf Hf Hf Hf O O O O O Hf O O O O O O O Hf O Hf O Hf O Hf O O Hf O Hf O Hf O O O Hf O O O O Hf O O O O O Hf O Hf Hf O O O Hf O Hf O O O O Hf O Hf O O O O Ge O O Ge O O O Ge Sr O O Sr Ge Sr O O O Sr O O", "tags": "01110110011110011111010011011001010100000110011000001100011110110000110111122212122222121112121122212221112212111122212212121121121111112222212111111111111111111111", "positions_angstrom": [[8.967, 6.445, 8.229], [1.444, 7.502, 14.387], [3.817, 2.896, 12.881], [5.172, 6.55, 9.878], [9.405, 0.626, 8.115], [7.214, 1.068, 15.527], [0.08, 3.96, 12.389], [9.169, 3.607, 6.36], [5.308, 5.463, 5.401], [4.459, 1.358, 15.744], [8.256, 10.534, 10.288], [8.68, 5.715, 16.038], [6.35, 6.692, 12.367], [7.286, 8.563, 7.993], [1.901, 3.538, 7.642], [4.069, 0.479, 14.462], [6.362, 1.663, 10.79], [2.051, 4.354, 9.023], [9.686, 10.379, 9.53], [3.004, 9.316, 9.759], [4.008, 9.13, 7.482], [3.628, 4.707, 9.14], [6.119, 5.39, 7.834], [0.86, 5.498, 8.902], [5.417, 10.321, 13.809], [3.045, 9.735, 14.737], [3.455, 10.267, 8.477], [8.824, 2.466, 11.234], [3.851, 9.268, 11.171], [6.698, 5.622, 6.282], [3.082, 10.198, 5.32], [0.384, 0.148, 10.503], [2.336, 0.606, 7.653], [2.136, 8.796, 13.762], [7.866, 4.524, 5.935], [3.187, 1.488, 13.479], [9.377, 0.523, 6.488], [7.292, 7.122, 5.926], [1.704, 3.716, 6.039], [3.676, 7.601, 5.186], [1.979, 0.696, 6.058], [2.938, 8.585, 12.316], [5.091, 2.964, 17.988], [3.804, 6.419, 7.366], [4.608, 0.813, 9.0], [1.526, 4.476, 11.758], [4.093, 0.314, 11.477], [8.884, 2.026, 6.036], [8.414, 7.812, 8.903], [9.402, 3.874, 7.945], [4.685, 5.792, 8.557], [0.396, 0.261, 5.911], [1.668, 3.557, 10.385], [2.522, 3.892, 12.931], [2.661, 4.949, 5.476], [9.754, 5.168, 8.85], [0.123, 4.007, 5.678], [9.228, 4.934, 10.348], [7.8, 1.194, 11.288], [8.008, 4.567, 12.659], [7.65, 7.498, 10.289], [7.172, 8.71, 6.359], [9.115, 4.002, 11.666], [4.18, 2.756, 11.284], [8.358, 9.813, 5.99], [4.127, 9.036, 5.865], [3.829, 6.07, 5.783], [2.122, 2.226, 5.482], [6.154, 7.327, 10.904], [4.8, 1.42, 10.557], [5.762, 9.239, 5.693], [9.716, 8.732, 9.168], [-0.459, 1.792, 14.93], [6.804, 4.153, 18.247], [2.499, 6.024, 17.585], [3.41, 10.616, 22.087], [-0.092, 6.735, 23.567], [1.657, 2.78, 23.191], [3.324, 9.548, 18.408], [6.905, 5.372, 22.097], [5.174, 6.958, 19.511], [1.658, 8.032, 23.195], [8.648, 6.782, 21.616], [6.91, 9.18, 23.622], [8.645, 1.532, 21.604], [-0.093, 9.178, 23.618], [3.339, 10.784, 20.024], [-0.093, 5.369, 22.093], [6.987, 10.847, 19.897], [-0.011, 9.58, 16.026], [6.798, 2.84, 19.799], [5.16, 9.502, 21.807], [8.063, 5.86, 17.573], [1.656, 6.781, 21.612], [-0.083, 6.045, 19.846], [0.005, 9.884, 17.9], [6.905, 3.927, 23.62], [6.907, 10.618, 22.088], [8.654, 4.256, 21.804], [8.529, 6.879, 19.389], [8.656, 9.502, 21.804], [-0.094, 10.617, 22.089], [6.902, 1.485, 23.562], [8.591, 3.176, 18.122], [9.933, 8.352, 14.632], [9.876, 6.794, 15.882], [8.653, 2.781, 23.19], [5.156, 4.255, 21.806], [1.759, 1.717, 19.497], [5.159, 6.784, 21.614], [3.493, 2.75, 19.842], [4.977, 10.622, 18.102], [8.708, 2.335, 16.114], [3.542, 3.916, 16.215], [3.409, 1.482, 23.56], [1.659, 4.252, 21.801], [-0.092, 3.925, 23.613], [8.47, 1.629, 19.482], [5.154, 1.532, 21.602], [3.408, 9.177, 23.618], [6.863, 5.518, 19.91], [1.658, 9.502, 21.803], [6.78, 8.007, 19.365], [5.159, 8.031, 23.2], [0.715, 9.503, 13.278], [3.332, 4.089, 18.303], [5.155, 2.778, 23.19], [9.327, 4.293, 15.723], [3.379, 5.49, 19.943], [-0.101, 1.485, 23.56], [5.173, 1.552, 19.49], [8.882, 11.216, 17.671], [1.78, 6.807, 19.442], [-0.103, 11.192, 19.86], [1.847, 10.95, 17.929], [1.493, 3.325, 18.393], [6.904, 6.735, 23.578], [8.656, 8.033, 23.2], [3.404, 3.924, 23.62], [3.408, 5.369, 22.094], [1.654, 1.53, 21.608], [4.567, 8.069, 17.479], [3.407, 6.734, 23.569], [1.442, 8.464, 18.42], [7.796, 6.225, 13.24], [9.208, 8.491, 18.539], [6.64, 3.586, 16.161], [7.133, 10.491, 14.196], [3.497, 8.076, 19.832], [7.499, 6.133, 14.959], [5.356, 8.718, 11.059], [4.06, 6.569, 16.679], [6.997, 9.506, 17.432], [3.858, 6.45, 15.043], [9.228, 7.182, 12.936], [0.491, 1.359, 12.849], [5.004, 3.067, 15.696], [1.55, 5.225, 15.225], [7.948, 0.645, 12.79], [1.658, 6.001, 11.532], [5.01, 3.306, 13.872], [0.55, 8.006, 11.217], [7.954, 9.044, 14.677], [5.113, 5.6, 17.865]]}, "run_times": ["melt and quench of 2 cells with the learned potential PET-MAD, 64 runs (164 atoms): 3,518 to 6,139 s each on 4 vCPUs (AMD EPYC).", "r²SCAN relaxation, 128 runs (164 atoms): 112 to 991 s each on 16 vCPUs (AMD EPYC, Intel Xeon).", "HSE06 single point, 4 runs (164 atoms): 433 to 729 s each on 16 vCPUs (AMD EPYC, Intel Xeon)."]}